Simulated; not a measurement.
{"formula": "AgAu4Zn10", "space_group": "R-3m", "property": "electric field gradients and quadrupole couplings", "method": {"name": "r²SCAN", "program": "dft", "known_error": "These runs use's own PAW data, which differ from the ground state's."}, "notes": ["The gradients are for atoms at rest. Vzz is the tensor's principal value of largest size. A coupling is the size of eQVzz/h, for the isotope's tabulated quadrupole moment Q (Stone, IAEA, INDC(NDS)-0833, 2021). A site's number counts its element's sites in the structure's order.", "Spin–orbit coupling is left out, which can move the gradients at and beside Au. In our tests it moved some heavy elements' by next to nothing, and Bi's in Bi₂Se₃ by over half."], "caution": "Some of these results are doubtful; see the notes after them.", "values": {"sites": {"Ag": {"Vzz_1e21_V_per_m2": 8.34, "asymmetry": 0.0}, "Au1": {"Vzz_1e21_V_per_m2": 17.6, "asymmetry": 0.0, "Vzz_axis": "along c (towards a neighbouring Zn)", "isotope": "197Au", "quadrupole_coupling_size_MHz": 233, "highest_NQR_line_MHz": 116}, "Au2": {"Vzz_1e21_V_per_m2": 19.4, "asymmetry": 0.0, "Vzz_axis": "along c (towards a neighbouring Zn)", "isotope": "197Au", "quadrupole_coupling_size_MHz": 256, "highest_NQR_line_MHz": 128}, "Zn1": {"Vzz_1e21_V_per_m2": 6.02, "asymmetry": 0.0, "isotope": "67Zn", "quadrupole_coupling_size_MHz": 17.8, "highest_NQR_line_MHz": 5.33}, "Zn2": {"Vzz_1e21_V_per_m2": 3.46, "asymmetry": 0.0, "isotope": "67Zn", "quadrupole_coupling_size_MHz": 10.2, "highest_NQR_line_MHz": 3.07}, "Zn3": {"Vzz_1e21_V_per_m2": 3.89, "asymmetry": 0.0, "isotope": "67Zn", "quadrupole_coupling_size_MHz": 11.5, "highest_NQR_line_MHz": 3.44}, "Zn4": {"Vzz_1e21_V_per_m2": 2.9, "asymmetry": 0.0, "isotope": "67Zn", "quadrupole_coupling_size_MHz": 8.57, "highest_NQR_line_MHz": 2.57}, "Zn5": {"Vzz_1e21_V_per_m2": 3.56, "asymmetry": 0.0, "isotope": "67Zn", "quadrupole_coupling_size_MHz": 10.5, "highest_NQR_line_MHz": 3.15}}}, "structure": {"cell": {"a": 4.425, "c": 47.763}, "sites": [["Ag", "3a", 0, 0, 0], ["Au", "6c", 0, 0, 0.2003], ["Au", "6c", 0, 0, 0.3994], ["Zn", "6c", 0, 0, 0.056], ["Zn", "6c", 0, 0, 0.1452], ["Zn", "6c", 0, 0, 0.2554], ["Zn", "6c", 0, 0, 0.3445], ["Zn", "6c", 0, 0, 0.4545]], "relaxed_in": "r²SCAN", "starting_structure": "a calculated one from the Alexandria database"}, "ground_state": {"method": "r²SCAN", "program": "dft", "energy_above_hull_meV_per_atom": 77, "magnetic_order": "none"}, "notes_on_the_results": {"notes": ["By Löwdin's projections in the DFT code, Au1's d orbitals hold 9.80 electrons, and dxy + dx²−y² − (dxz + dyz)/2 − dz² is −0.02, with z along the axis of Vzz; Au2's d orbitals hold 9.79 electrons, and dxy + dx²−y² − (dxz + dyz)/2 − dz² is −0.03, with z along the axis of Vzz. These counts move charge from anions to cations, so they compare only between sites with like neighbours, and to about 0.03 electron. A positive imbalance makes Vzz more positive, but uneven p orbitals, which aren't counted, often outweigh it.", "The gradient at Au1 and Au2 is less sure than the known error says. Those of linear gold(I) were 11 to 38% too small, and those of square-planar gold(III) up to 1.9 mm/s off, most of all where the measured one is near zero.", "At Ag, Zn1, Zn2, Zn3, Zn4 and Zn5, a coarser mesh of k-points may change the gradient by up to a quarter, or by 0.04 × 10²¹ V/m² where it is small."]}, "run_times": {"this_property": ["r²SCAN single point with electric field gradients (15 atoms, 968 k-points): 1.7 min on 4 vCPUs (Intel Xeon).", "r²SCAN single point with electric field gradients on a coarser k-mesh as a check (15 atoms, 432 k-points): 79 s on 4 vCPUs (Intel Xeon).", "r²SCAN single point (15 atoms, 361 k-points): 16 s on 16 vCPUs (Intel Xeon).", "Together these used 16 vCPU-minutes."]}}